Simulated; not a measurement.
{"formula": "Ho2Cu2O5", "space_group": "Pna2_1", "property": "altermagnetism and spin splitting", "method": {"name": "r²SCAN+U (U = 3 eV on Cu)", "program": "our DFT code", "known_error": "Its classing of a given order agreed with a second analysis for all 137 antiferromagnets in our tests, and r²SCAN overstated the largest splitting by 40% in the one metal that we set against photoemission (Yang et al., arXiv:2405.12575)."}, "notes": ["These values belong to the calculated collinear order, which may well not be the real one, and another order would have others.", "In the calculated order, spins are parallel out to 5.42 Å, and opposed in all of the Cu1–Cu2 pairs at 5.73 Å and in all at 5.88 Å. An element's sites are numbered as they come in the structure. The real crystal's pattern can be another.", "The class leaves out the moments of the 4f electrons that are held in the core, and so holds only while those have no order of their own.", "The remaining notes are on the crystal's structure and ground state.", "Ho is calculated as trivalent, with its 4f electrons held in the core, so their moment and levels are left out. Its PAW file is pslibrary's, regenerated with an added f projector that was set by agreement with VASP.", "In our tests on ten oxides and oxychlorides of divalent Cu, the gap in r²SCAN with a U missed measured ones by 0.4 eV on average, and was from 1.0 too narrow to 0.4 too wide.", "r²SCAN+U can choose the wrong magnetic order, or give one to a crystal that really has none."], "caution": "Some of these results are doubtful; see the notes after them.", "structure": {"cell": {"a": 10.77, "b": 3.469, "c": 12.42}, "sites": [["Ho", "4a", 0.043, 0.2201, 0], ["Ho", "4a", 0.2073, 0.2196, 0.3295], ["Cu", "4a", 0.0112, 0.3407, 0.7165], ["Cu", "4a", 0.2383, 0.1552, 0.6135], ["O", "4a", 0.0721, 0.278, 0.5666], ["O", "4a", 0.0755, 0.7256, 0.3556], ["O", "4a", 0.1248, 0.331, 0.1648], ["O", "4a", 0.1748, 0.7225, 0.9746], ["O", "4a", 0.1773, 0.2165, 0.7639]], "relaxed_in": "r²SCAN+U (U = 3 eV on Cu)", "starting_structure": "a measured one from the Crystallography Open Database"}, "values": {"is_altermagnet_without_4f_moments": true, "largest_spin_moment_within_a_sphere_without_4f_moments_μB": 0.67, "wave_type": "d", "mean_splitting_in_the_top_1_eV_of_filled_states_eV": 0.009, "mean_splitting_in_the_bottom_1_eV_of_empty_states_eV": 0.0, "largest_splitting_in_those_filled_states_eV": 0.073, "is_clearly_below_other_sorts_of_order": false, "best_other_order_less_best_altermagnet_meV_per_magnetic_atom": 0.2}, "ground_state": {"method": "r²SCAN+U", "program": "our DFT code", "energy_above_hull_meV_per_atom": 20, "magnetic_order_without_4f_moments": "antiferromagnetic", "kind_of_order_is_decided_in_this_method": false}, "notes_on_the_results": {"notes": ["It is an altermagnet, of d-wave type. No translation or inversion takes one spin's atoms to the other's, but a twofold screw rotation does. So the two spins' bands are split, with a sign that changes across two surfaces through Γ. Of the orders that were searched, the best that isn't an altermagnet lies within 0.5 meV per Cu of it, which is too close to rank. An order that alternates from cell to cell is no altermagnet. For each of the 7 distinct ways to double the cell, the one that is most like this order was also run, with no atom moved from this order's own relaxed structure. The lowest of those, which alternates across the (001) planes, lies within 0.5 meV per Cu of it, which is too close to rank. The energy that is given for the best other order counts the lowest of the doubled cells too.", "The splittings leave out spin–orbit coupling, and are between each band and the same band of the other spin at its k-point. A mean splitting is over a mesh of 251 k-points that is skewed to keep off the planes where symmetry allows no splitting. The largest splitting found in the top 1 eV of the filled states is 0.073 eV, between −0.47 and −0.39 eV from the valence top, at a point near k = (0.22, 0, 0.22). Bands are paired in order of energy, which understates a splitting where they cross. Here k is in the reciprocal axes of the conventional cell.", "The remaining notes are on the crystal's structure and ground state.", "The magnetic order is undecided, since the lowest states are too close to rank with confidence.", "The gap depends on the order: in r²SCAN+U and on the same k-points, another state, with a net moment of 2.0 μB per formula unit, has a gap that is 0.15 eV narrower."]}, "run_times": {"this_property": ["Our DFT code, r²SCAN+U single point with band energies (36 atoms, 108 k-points, bands at 125 k-points, spin-polarised): 3.6 min on 16 vCPUs (AMD EPYC).", "Our DFT code, r²SCAN+U single point, 8 runs (spin-polarised): from 45 s (36 atoms, 48 k-points) to 2.2 min (72 atoms, 24 k-points) on 16 vCPUs (AMD EPYC), summing to 14 min.", "Together these used 4.6 vCPU-hours."]}}